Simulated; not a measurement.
{"guest": "C", "face": "Nb(110)", "about": "C on the face and between the atoms under it. That bears on whether it gathers at the face of a growing film of Nb, or is buried in it.", "coverage": "1 C atom in the cell, or 1.6 on each nm²", "method": "Plane-wave PAW DFT in VASP 6.6.1, with its usual datasets at 450 eV. rev-vdW-DF2 made the structures, from the proposals of the learned potential PET-MAD. RPBE, BEEF-vdW and r²SCAN+rVV10 are single points on those, with all lengths scaled to each one's own lattice. The face is an ideal one, in a small cell with no other defect, and energies are electronic unless they say otherwise. The slab is Nb48, 11.6 Å thick with its lowest 16 atoms held, in a cell of 0.61 nm² by 25.1 Å. Its k-mesh is 3×3 for structures and 4×4 shifted for energies, which are extrapolated from a Gaussian smearing of 0.2 eV, and have a dipole correction. The slab's runs have no spin, and each state was tested for a magnet from one start in rev-vdW-DF2. Against rev-vdW-DF2's, lengths are +1.2% in RPBE, +0.8% in BEEF-vdW, +0.1% in r²SCAN+rVV10. A depth is measured from the surface that a ball of radius 4 Å traces as it rolls over the film's nuclei. An atom is on the face where that is negative, shallow down to 2.15 Å, and deep from there to 4.3 Å.", "search": "PET-MAD relaxed 58 starts of the atom, on the face and under it, and found 5 minima that leave the other atoms on their sites. DFT relaxed the lowest few of each zone. A zone's state is the lowest that ended there. Any structure in which whole planes of the film had slid was set aside, even if lower, since these values are for the unfaulted film. PET-MAD then tried 15 bands between near minima, and 48 pushes of the atom. A top is the highest saddle that DFT converged on the lowest route that was found between two states, and was followed down on both sides. A route may begin at any site on the face whose depth is less than −0.8 Å, since moves along the face are taken to be easier. A lower state or route may exist, and a hop this near the face needn't have the bulk's barrier. Last, as a test, each buried state with a film atom over 0.6 Å off its clean site was shaken at random, by about 0.08 Å an atom, and relaxed again. One such shake can miss an unstable state.", "known_errors": ["Our check against measurements, mostly quoted ones, had only lone atoms in pure metals, with no halogen and only two on a lattice site. It added the interstitials' zero-point energies. For the deepest H's energy against the enthalpy of solution in the bulk, in 14 cases (H), rev-vdW-DF2 was off by a mean 0.11 eV (24% of their mean size), and by 21% in the changes between them, which met our mark. The first figure is 42% in RPBE, 52% in BEEF-vdW and 23% in r²SCAN+rVV10. For the face's state against the deepest, beside the enthalpy of segregation, in 15 cases (C, S, Si and H), rev-vdW-DF2 was off by a mean 0.29 eV (23% of their mean size), and by 56% in the changes between them, which missed our mark. The first figure is 25% in RPBE, 25% in BEEF-vdW and 30% in r²SCAN+rVV10. Those on a lattice site were off by 0.70 eV (50%) and 0.75 eV (79%), against measurements that we had marked beforehand as weak.", "For the barriers against measured ones, most of which are of diffusion in the bulk and were set beside the inner hop's, in 15 cases (C, H, N and O), rev-vdW-DF2 was off by a mean 0.24 eV (18% of their mean size), and by 34% in the changes between them, which missed our mark. The first figure is 17% in RPBE, 19% in BEEF-vdW and 19% in r²SCAN+rVV10.", "In random samples, the differences between a case's states and tops moved by a mean 0.01 eV (1% of their mean size) and at most 0.10 eV, in 174 cases, with two more k-points each way in rev-vdW-DF2. Lone atoms' formation energies then moved by a mean 0.01 eV (1% of their mean size) and at most 0.14 eV, in 171 cases. The Bader charges' grid wasn't tested.", "Our DFT code, a second code with its own datasets, differed on the energies between states and tops by a mean 0.02 eV (1% of their mean size) and at most 0.14 eV, in 122 cases, and in r²SCAN+rVV10 by a mean 0.02 eV (1% of their mean size) and at most 0.15 eV, in 122 cases. It didn't repeat the formation energies.", "On lattice sites, a larger slab moved those differences in rev-vdW-DF2 by a mean 0.11 eV (13% of their mean size) and at most 0.53 eV, in 18 cases, and the formation energies by a mean 0.09 eV (5% of their mean size) and at most 0.59 eV, in 20 cases.", "Between the atoms, a larger slab moved those differences in rev-vdW-DF2 by a mean 0.08 eV (4% of their mean size) and at most 0.37 eV, in 9 cases, and the formation energies by a mean 0.05 eV (4% of their mean size) and at most 0.20 eV, in 9 cases.", "With three times the starts, on the same potential, 1 of 119 states and 1 of 15 tops were new or over 0.05 eV lower."], "states": {"on the face": {"formation_energy_eV": {"from": "CH4 less 2 H2, in the gas", "rev-vdW-DF2": 0.32, "RPBE": 0.6, "BEEF-vdW": 0.43, "r²SCAN+rVV10": 0.3, "range": "0.30 eV, 73% of their mean size", "signs": "agree"}, "in_rev-vdW-DF2": {"depth_Å": -0.73, "height_over_the_clean_face's_outermost_atoms_Å": 0.25, "nearest_neighbours_Å": {"Nb": [2.05, 2.05, 2.21, 2.21, 2.43]}, "bader_charge_e": -1.56, "largest_move_of_a_film_atom_Å": 0.4, "strain_energy_of_the_film_without_its_guests_on_the_structures_mesh_eV": 0.7, "wavenumbers_cm-1": "302 503 743", "it_and_its_neighbours_Å": "C 0.00 0.00 0.25; Nb 1.66 -1.18 0.06; Nb -1.66 1.18 0.06; Nb 1.27 1.79 0.00; Nb -1.27 -1.79 0.00; Nb 0.00 0.00 -2.18"}}, "shallow": {"formation_energy_eV": {"from": "CH4 less 2 H2, in the gas", "rev-vdW-DF2": 0.24, "RPBE": 0.61, "BEEF-vdW": 0.41, "r²SCAN+rVV10": 0.23, "range": "0.38 eV, 102% of their mean size", "signs": "agree"}, "energy_over_that_on_the_face_eV": {"rev-vdW-DF2": -0.09, "RPBE": 0.01, "BEEF-vdW": -0.02, "r²SCAN+rVV10": -0.07, "range": "0.10 eV, of values near zero", "signs": "too near zero to tell"}, "in_rev-vdW-DF2": {"depth_Å": 0.75, "height_over_the_clean_face's_outermost_atoms_Å": -0.94, "nearest_neighbours_Å": {"Nb": [2.03, 2.11, 2.2, 2.2, 2.24, 2.24]}, "bader_charge_e": -1.68, "largest_move_of_a_film_atom_Å": 0.65, "strain_energy_of_the_film_without_its_guests_on_the_structures_mesh_eV": 1.02, "wavenumbers_cm-1": "527 544 713", "it_and_its_neighbours_Å": "C 0.00 0.00 -0.94; Nb 0.81 1.15 0.52; Nb -0.85 -1.20 -2.45; Nb -2.00 -0.09 -0.01; Nb 0.58 -1.91 -0.01; Nb 1.90 -0.05 -2.12; Nb -0.68 1.77 -2.12"}}, "deep": {"formation_energy_eV": {"from": "CH4 less 2 H2, in the gas", "rev-vdW-DF2": 0.2, "RPBE": 0.57, "BEEF-vdW": 0.37, "r²SCAN+rVV10": 0.19, "range": "0.38 eV, 114% of their mean size", "signs": "agree"}, "energy_over_that_on_the_face_eV": {"rev-vdW-DF2": -0.13, "RPBE": -0.03, "BEEF-vdW": -0.06, "r²SCAN+rVV10": -0.11, "range": "0.10 eV, of values near zero", "signs": "too near zero to tell"}, "in_rev-vdW-DF2": {"depth_Å": 3.15, "height_over_the_clean_face's_outermost_atoms_Å": -3.35, "nearest_neighbours_Å": {"Nb": [2.06, 2.07, 2.22, 2.22, 2.23, 2.23]}, "bader_charge_e": -1.7, "largest_move_of_a_film_atom_Å": 0.51, "strain_energy_of_the_film_without_its_guests_on_the_structures_mesh_eV": 1.05, "wavenumbers_cm-1": "528 534 752", "it_and_its_neighbours_Å": "C 0.00 0.00 -3.35; Nb -0.85 -1.20 -4.80; Nb 0.83 1.18 -1.87; Nb -0.64 1.81 -4.47; Nb 1.92 -0.01 -4.47; Nb 0.66 -1.80 -2.20; Nb -1.92 0.02 -2.20"}}}, "barriers": {"rates": "By transition-state theory for one atom, at kT/h over the highest in free energy of the top and the two states, with no tunnelling or count of equivalent paths. Only that atom vibrates, harmonically and as in rev-vdW-DF2, with modes under 50 cm⁻¹ raised to that. At a top it has the two modes across its own motion.", "°C": [200, 300, 400], "from the face to the shallow state": {"route": "PET-MAD's route has 1 saddle.", "inward": {"barrier_eV": {"rev-vdW-DF2": 1.1, "RPBE": 1.14, "BEEF-vdW": 1.12, "r²SCAN+rVV10": 1.13, "range": "0.04 eV, 4% of their mean size"}, "rev-vdW-DF2_zero_point_change_to_the_top_eV": -0.03, "rev-vdW-DF2_prefactor_at_300_°C_per_s": "7.1e+12", "log10_rate_constant_per_s": {"rev-vdW-DF2": [1.5, 3.5, 4.9], "RPBE": [1.0, 3.1, 4.6], "BEEF-vdW": [1.2, 3.3, 4.7], "r²SCAN+rVV10": [1.1, 3.2, 4.7], "range": [0.5, 0.4, 0.3]}}, "outward": {"barrier_eV": {"rev-vdW-DF2": 1.18, "RPBE": 1.13, "BEEF-vdW": 1.14, "r²SCAN+rVV10": 1.2, "range": "0.07 eV, 6% of their mean size"}, "rev-vdW-DF2_zero_point_change_to_the_top_eV": -0.04, "rev-vdW-DF2_prefactor_at_300_°C_per_s": "1.0e+13", "log10_rate_constant_per_s": {"rev-vdW-DF2": [0.8, 3.0, 4.5], "RPBE": [1.4, 3.4, 4.9], "BEEF-vdW": [1.3, 3.4, 4.9], "r²SCAN+rVV10": [0.7, 2.9, 4.4], "range": [0.7, 0.5, 0.5]}}, "top_in_rev-vdW-DF2": {"depth_Å": -0.1, "height_over_the_clean_face's_outermost_atoms_Å": -0.32, "nearest_neighbours_Å": {"Nb": [2.04, 2.04, 2.06, 2.15]}, "bader_charge_e": -1.5, "largest_move_of_a_film_atom_Å": 0.38, "strain_energy_of_the_film_without_its_guests_on_the_structures_mesh_eV": 0.71, "wavenumbers_cm-1": "491 569", "it_and_its_neighbours_Å": "C 0.00 0.00 -0.32; Nb 1.06 -1.70 0.09; Nb -1.96 0.43 0.09; Nb 1.15 1.64 0.14; Nb -0.42 -0.59 -2.35"}, "minima_on_its_two_sides_in_rev-vdW-DF2": {"outer": {"is": "on the face", "depth_Å": -0.73, "eV_against_the_top_on_the_structures_mesh": -1.15}, "inner": {"is": "shallow", "depth_Å": 0.73, "eV_against_the_top_on_the_structures_mesh": -1.23}}}, "from the shallow state to the deep state": {"route": "PET-MAD's route has 2 saddles, of which DFT tried the highest 2.", "inward": {"barrier_eV": {"rev-vdW-DF2": 1.72, "RPBE": 1.68, "BEEF-vdW": 1.67, "r²SCAN+rVV10": 1.76, "range": "0.09 eV, 5% of their mean size"}, "rev-vdW-DF2_zero_point_change_to_the_top_eV": -0.03, "rev-vdW-DF2_prefactor_at_300_°C_per_s": "8.8e+12", "log10_rate_constant_per_s": {"rev-vdW-DF2": [-5.0, -1.8, 0.4], "RPBE": [-4.6, -1.5, 0.7], "BEEF-vdW": [-4.5, -1.5, 0.7], "r²SCAN+rVV10": [-5.5, -2.2, 0.1], "range": [1.0, 0.7, 0.6]}}, "outward": {"barrier_eV": {"rev-vdW-DF2": 1.76, "RPBE": 1.71, "BEEF-vdW": 1.71, "r²SCAN+rVV10": 1.8, "range": "0.09 eV, 5% of their mean size"}, "rev-vdW-DF2_zero_point_change_to_the_top_eV": -0.04, "rev-vdW-DF2_prefactor_at_300_°C_per_s": "8.8e+12", "log10_rate_constant_per_s": {"rev-vdW-DF2": [-5.4, -2.2, 0.1], "RPBE": [-5.0, -1.8, 0.4], "BEEF-vdW": [-5.0, -1.8, 0.4], "r²SCAN+rVV10": [-5.9, -2.6, -0.2], "range": [0.9, 0.8, 0.6]}}, "top_in_rev-vdW-DF2": {"depth_Å": 2.55, "height_over_the_clean_face's_outermost_atoms_Å": -2.8, "nearest_neighbours_Å": {"Nb": [2.07, 2.07, 2.07, 2.08]}, "bader_charge_e": -1.53, "largest_move_of_a_film_atom_Å": 0.32, "strain_energy_of_the_film_without_its_guests_on_the_structures_mesh_eV": 1.05, "wavenumbers_cm-1": "602 635", "it_and_its_neighbours_Å": "C 0.00 0.00 -2.80; Nb 1.86 -0.65 -2.17; Nb -1.23 1.54 -2.17; Nb 0.42 0.59 -4.74; Nb -1.12 -1.59 -2.06"}, "minima_on_its_two_sides_in_rev-vdW-DF2": {"outer": {"is": "shallow", "depth_Å": 2.08, "eV_against_the_top_on_the_structures_mesh": -1.27}, "inner": {"is": "deep", "depth_Å": 3.14, "eV_against_the_top_on_the_structures_mesh": -1.75}}}}, "run_times": ["rev-vdW-DF2 single points on a crystal at several volumes in VASP (1 atoms): 382 s on 16 vCPUs (AMD EPYC).", "RPBE single points on a crystal at several volumes in VASP (1 atoms): 25 s on 16 vCPUs (Intel Xeon).", "BEEF-vdW single points on a crystal at several volumes in VASP (1 atoms): 380 s on 16 vCPUs (AMD EPYC).", "r²SCAN+rVV10 single points on a crystal at several volumes in VASP (1 atoms): 96 s on 16 vCPUs (AMD EPYC).", "a search with the learned potential PET-MAD, 6 runs (48 to 49 atoms): 15 to 1,083 s each on 16 vCPUs (AMD EPYC, Intel Xeon).", "rev-vdW-DF2 relaxation of a slab in VASP, with the learned potential PET-MAD choosing the steps, 7 runs (48 to 49 atoms): 1,000 to 3,573 s each on 16 vCPUs (AMD EPYC).", "rev-vdW-DF2 single point on a slab in VASP, with Bader's charges by critic2, 6 runs (48 to 49 atoms): 770 to 1,350 s each on 16 vCPUs (AMD EPYC, Intel Xeon).", "RPBE, BEEF-vdW and r²SCAN+rVV10 single points on a slab in VASP, 6 runs (48 to 49 atoms): 3,636 to 4,636 s each on 16 vCPUs (AMD EPYC, Intel Xeon).", "rev-vdW-DF2 test for spin in VASP (48 atoms): 1,740 s on 16 vCPUs (AMD EPYC).", "rev-vdW-DF2 test for spin, force constants of a guest, and single point without it in VASP (49 atoms): 1,288 s on 32 vCPUs (AMD EPYC).", "rev-vdW-DF2 test for spin, force constants of a guest, and single point without it in VASP, 4 runs (49 atoms): 2,668 to 5,803 s each on 16 vCPUs (AMD EPYC, Intel Xeon).", "rev-vdW-DF2 search for a saddle in VASP, with the learned potential PET-MAD choosing the steps, 3 runs (49 atoms): 2,713 to 3,070 s each on 16 vCPUs (AMD EPYC, Intel Xeon).", "rev-vdW-DF2 relaxations from a saddle's two sides in VASP, with the learned potential PET-MAD choosing the steps, 2 runs (49 atoms): 5,164 to 5,274 s each on 16 vCPUs (AMD EPYC, Intel Xeon).", "rev-vdW-DF2 relaxation of a molecule, and its single points in four functionals, in VASP, 2 runs (2 to 5 atoms): 132 to 153 s each on 16 vCPUs (AMD EPYC)."]}